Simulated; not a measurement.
{"series": "Guests put into the same voids of amorphous Ta₃₆Si₁₄N₅₀, in which only the guest changes", "guest": "Ti", "host": "amorphous Ta₃₆Si₁₄N₅₀", "what": "One extra Ti atom, put in turn into each cell's roomiest void and the roomiest that lies 4.5 Å or more from that, and the lowest way that was found out of the place in which it comes to rest. That can be the site of a host atom, which it has pushed away. These are single hops, often uphill or with neighbours moving too, and not a path across the film.", "method": "Plane-wave PAW DFT in our DFT code, in neutral cells at the host's own lattice, with a Gaussian smearing of 0.1 eV and no vibrational terms. r²SCAN relaxed the atoms to about 0.025 eV/Å, and ran climbing-image elastic bands to 0.06, at the one k-point (¼, ¼, ¼) and without the program's default test that a top has only one unstable direction. Its energies are single points with a search for lower electronic states, on a shifted 2×2×2 mesh, with a smooth cutoff centred on 510 eV, and are extrapolated to no smearing. PBEsol and RPBE have the same structures, scaled to the host's volume in that functional, with no relaxation or search of their own, so a very low barrier can come out negative. They start from r²SCAN's state, or for a foreign guest from V to Ni afresh, with a moment on it.", "search": "The learned potential PET-MAD-S 1.6 let the guest fall, up to six times, to any lower state that it found within 2 Å or behind a barrier under 0.3 eV. It then pulled it in up to 16 directions until it rested in a well 2 Å or more away, and relaxed up to six of those paths. r²SCAN ran up to four of the lowest. From r²SCAN's start, another learned potential then made bands to up to 32 points around the guest, and r²SCAN ran up to three of the lowest. Where r²SCAN met a lower start, both searches proposed again from there, for up to six rounds in all. r²SCAN's lowest band from the last start that moves the guest 1.8 Å or more is given, with any that ends in a well preferred. In 2 of the voids a like guest's result pointed to a much lower path or site, so its path, or its whole structure with this guest in its place, was tried too, with more rounds from any lower start. ", "definitions": "The solution energy is the cell's with the guest, less the host's and that of an atom of the guest's element. Where the host relaxed to a lower state once the guest was taken out, that state is the reference (host_settled_by_eV). The barrier is the path's top over its start, and the top over the element is the sum of those two. Any settling of the glass along the path counts in its top and end. An element's reference is its crystal, relaxed in each functional: hexagonal close-packed Ti. A rate is (kT/h) exp(−barrier/kT), with that prefactor assumed, for a guest that is already at the start. It ignores the hop back, and so is no rate of diffusion. Neighbours lie within 0.45 Å of the sum of the two covalent radii. Charges and volumes are Bader's, and are null where the program warned of unstable basins at or beside the guest, and for Be, whose charges proved erratic. Moments are Hirshfeld's, and in a host that is otherwise no magnet a small one on the cell alone may be an artefact. atoms_near lists those within 3.6 Å of the guest, by their x, y and z from it in Å. band is at the one k-point, and gives each image's distance of the guest from its start in Å, and its energy in eV. Of the other bands, an unfinished one was usually stopped as too high, so its top is no saddle, and one to no well ends under 0.05 eV below its top. band's_warnings are the program's own codes. estimated_change_at_a_relaxed_volume_eV comes from the pressures and the bulk modulus, and isn't included in any value.", "lab_check": "This missed its check. It rests on three loose measurements of Cu's activation energy, with a mark of 25% on average. The last probably includes the energy of solution, and our mean top over the element is 58% under it. We found no value that we could use for amorphous Ta–N, Ta–Si–N, Ti–Si–N, W–N or a carbide. In 32 scored cases in metallic glasses the same barrier was on average 53% off, and too low in all. So these single hops' barriers and rates shouldn't be taken for those of long-range diffusion. No solution energy was checked.", "known_errors": "Sites differ, so in nitrides and carbides a case's mean solution energy has a standard error of about 0.24 eV (34% of its typical size), and its mean barrier one of 0.23 eV (18%). In other hosts those are 0.16 eV (26%) and 0.18 eV (16%). A missed path leaves a barrier too high, and a missed site leaves a solution energy too high and usually its barrier too low. A settling of the glass that no run exposed counts as binding, and leaves a solution energy too low. The later rounds of the search lowered the first round's top by over 0.1 eV in 161 of 791 voids. In 5% of hops the motion across the top is chiefly the host's, so the barrier of the guest's own step may differ. In 15 cases, a search twice as hard from another seed moved 90 solution energies by a mean of 0.24 eV (31% of their mean size): 22 down and 14 up by over 0.1 eV, and at worst by 2.0. It moved 88 barriers by a mean of 0.29 eV (22% of their mean size): 22 down and 24 up by over 0.1 eV, and at worst by 2.5. It moved those 15 cases' mean barriers by a mean of 0.16 eV (12% of their mean size). Going from the one k-point to the mesh moved 1309 barriers of voids and vacancies by a mean of 0.05 eV (5% of their mean size), and a 3×3×3 mesh then moved 16 voids' barriers by a mean of 0.02 eV (1% of their mean size). VASP's r²SCAN, on the same structures, differed from 23 barriers by a mean of 0.005 eV (0.5% of their mean size). The test of a top's order left 13 voids' barriers unchanged, 12 of them in metallic glasses. Three more, in trial cells of nitrides, gave no comparison, as the repeat found a lower start. No larger cell was tried.", "the_host": {"cells": "3 periodic cells with no surface, chosen from four or five for a low energy and no strong Bragg peak, though so small a cell can be partly ordered or demixed. Learned potentials quenched them from the melt (NEP89, under 1 GPa, at about 500 K/ps; PET-MAD-S 1.6 at about 200 K/ps), with springs to keep hot anions from pairing. The learned PET-MAD-S 1.6 annealed each briefly and kept whichever of 320 or more local disturbances, swaps of unlike atoms among them, lowered it, and r²SCAN relaxed it to about zero stress. Such a glass can still settle further, and a deposited film can be more porous, less pure or crystalline.", "atoms_in_a_cell": {"N": 56, "Si": 16, "Ta": 40}, "in_r²SCAN_without_spin": {"density_g_cm3": 10.23, "one_cell's_rough_bulk_modulus_GPa": 190, "states_at_the_Fermi_level_per_eV_and_atom": 0.2}}, "over_the_voids": {"solution_energy_eV": {"count": 6, "mean": {"r²SCAN": -1.75, "PBEsol": -2.05, "RPBE": -1.47}, "r²SCAN's_range": [-2.82, -1.33], "r²SCAN's_standard_error": 0.23, "methods'_agreement_beyond_0.05_eV": {"on_each_member's_sign": {"agree": 6, "disagree": 0}, "on_each_pair's_order": {"agree": 13, "disagree": 2}}}, "barrier_eV": {"count": 6, "mean": {"r²SCAN": 1.88, "PBEsol": 1.82, "RPBE": 1.71}, "r²SCAN's_range": [0.59, 2.85], "r²SCAN's_standard_error": 0.42, "methods'_agreement_beyond_0.05_eV": {"on_each_member's_sign": {"agree": 6, "disagree": 0}, "on_each_pair's_order": {"agree": 14, "disagree": 1}}}, "top_over_the_element_eV": {"count": 6, "mean": {"PBEsol": -0.23, "RPBE": 0.24}, "r²SCAN's_range": [-0.74], "r²SCAN's_standard_error": 0.36, "methods'_agreement_beyond_0.05_eV": {"on_each_member's_sign": {"agree": 5, "disagree": 1}, "on_each_pair's_order": {"agree": 13, "disagree": 1, "too_close_to_tell": 1}}}}, "voids": [{"cell": 1, "solution_energy_eV": {"r²SCAN": -2.82, "PBEsol": -2.75, "RPBE": -2.25}, "barrier_eV": {"r²SCAN": 2.85, "PBEsol": 2.52, "RPBE": 2.72}, "top_over_the_element_eV": {"r²SCAN": 0.03, "PBEsol": -0.23, "RPBE": 0.46}, "end_over_start_eV": {"r²SCAN": 1.18, "PBEsol": 1.08, "RPBE": 1.04}, "log10_of_the_hop's_rate_per_s": {"100 °C": {"r²SCAN": -25.6, "PBEsol": -21.2, "RPBE": -23.8, "spread": 4.4}, "400 °C": {"r²SCAN": -8.2, "PBEsol": -5.7, "RPBE": -7.2, "spread": 2.5}}, "in_r²SCAN": {"start's_distance_from_the_void_Å": 0.5, "at_the_start": {"neighbours": {"N": {"count": 6, "shortest_Å": 1.96, "mean_Å": 2.23}, "Si": {"count": 1, "shortest_Å": 2.77, "mean_Å": 2.77}, "Ta": {"count": 7, "shortest_Å": 3.04, "mean_Å": 3.26}}, "charge_e": 1.92, "volume_Å³": 9.1, "moment_μB": 0.0}, "host_atoms_displaced_over_1_Å_at_the_start": {"N": 3, "Si": 3, "Ta": 1}, "rise_in_the_cell's_pressure_on_insertion_GPa": -0.55, "estimated_change_at_a_relaxed_volume_eV": {"solution_energy": 0.01, "barrier": -0.01}, "at_the_top": {"neighbours": {"N": {"count": 7, "shortest_Å": 2.15, "mean_Å": 2.35}, "Si": {"count": 1, "shortest_Å": 2.44, "mean_Å": 2.44}, "Ta": {"count": 6, "shortest_Å": 2.47, "mean_Å": 3.21}}, "charge_e": 1.69, "volume_Å³": 9.4, "moment_μB": 0.0, "atoms_near": "N -0.12 -0.15 -2.14; N -1.21 0.44 1.75; N 1.81 -1.11 -0.51; N -1.52 1.60 -0.56; N 1.13 1.98 -0.68; Si 0.61 -1.68 -1.66; Ta -0.12 2.22 1.07; N 1.37 -1.12 1.87; N -0.63 -2.58 -0.66; Ta 0.22 -0.17 3.06; Ta 2.75 0.46 1.40; Ta 1.65 1.31 -2.56; N -2.99 -1.00 -1.61"}, "moving_most_across_the_top": "Ta, 3.1 Å from the guest", "at_the_end": {"neighbours": {"N": {"count": 5, "shortest_Å": 1.97, "mean_Å": 2.16}, "Si": {"count": 1, "shortest_Å": 2.85, "mean_Å": 2.85}, "Ta": {"count": 7, "shortest_Å": 2.77, "mean_Å": 3.06}}, "charge_e": 1.71, "volume_Å³": 9.5, "moment_μB": 0.0}, "jump_Å": 3.01, "neighbours_left_behind": 8, "other_atoms_that_moved_over_1_Å": ["Ta 2.2", "Si 1.1"], "band": [[0.0, 0.0], [0.4, 0.56], [0.5, 0.29], [0.5, 0.42], [0.8, 1.33], [1.1, 2.74], [1.2, 1.94], [1.5, 1.98], [2.7, 1.24], [2.9, 1.26], [3.0, 1.16]], "band's_warnings": ["neb_end_point"], "other_bands'_tops_eV": ["2.74", "2.74", "1.02 (to no well)", "3.20 (unfinished)", "6.33 (unfinished)"], "moved_with_spin": false, "rise_in_the_cell's_pressure_from_start_to_top_GPa": -0.81}}, {"cell": 1, "doubts": ["Some of these results are doubtful; see the notes after them."], "solution_energy_eV": {"r²SCAN": -1.92, "PBEsol": -2.28, "RPBE": -1.72}, "barrier_eV": {"r²SCAN": 1.51, "PBEsol": 1.44, "RPBE": 1.45}, "top_over_the_element_eV": {"r²SCAN": -0.41, "PBEsol": -0.84, "RPBE": -0.27}, "end_over_start_eV": {"r²SCAN": 1.24, "PBEsol": 1.37, "RPBE": 0.99}, "log10_of_the_hop's_rate_per_s": {"100 °C": {"r²SCAN": -7.5, "PBEsol": -6.6, "RPBE": -6.6, "spread": 0.9}, "400 °C": {"r²SCAN": 1.8, "PBEsol": 2.3, "RPBE": 2.3, "spread": 0.5}}, "host_settled_by_eV": {"r²SCAN": 0.67}, "in_r²SCAN": {"start's_distance_from_the_void_Å": 0.8, "at_the_start": {"neighbours": {"N": {"count": 4, "shortest_Å": 1.97, "mean_Å": 2.07}, "Si": {"count": 2, "shortest_Å": 2.52, "mean_Å": 2.63}, "Ta": {"count": 6, "shortest_Å": 2.82, "mean_Å": 2.99}}, "charge_e": 1.66, "volume_Å³": 8.9, "moment_μB": 0.0, "atoms_near": "N -1.85 0.55 0.41; N 0.64 -1.64 1.09; N 0.59 -0.61 -1.91; N 1.95 0.60 0.64; Si 0.31 1.28 -2.15; Si 1.97 -0.76 1.75; Ta 1.09 2.60 0.11; Ta 2.60 -0.01 -1.35; Ta -1.31 1.70 2.01; Ta -0.67 -1.22 2.67; Ta -1.85 2.28 -0.97; N -2.50 -1.16 -1.43; Ta -0.92 -1.98 -2.28; Si -3.31 -0.21 -0.19; N 1.21 -0.29 3.24; N 0.12 -3.25 -1.21; N 0.27 2.91 2.08"}, "host_atoms_displaced_over_1_Å_at_the_start": {}, "rise_in_the_cell's_pressure_on_insertion_GPa": 1.05, "estimated_change_at_a_relaxed_volume_eV": {"solution_energy": 0.04, "barrier": 0.0}, "at_the_top": {"neighbours": {"N": {"count": 5, "shortest_Å": 1.94, "mean_Å": 2.14}, "Si": {"count": 2, "shortest_Å": 2.63, "mean_Å": 2.88}, "Ta": {"count": 6, "shortest_Å": 2.77, "mean_Å": 3.12}}, "charge_e": 1.77, "volume_Å³": 9.1, "moment_μB": 0.4, "cell's_moment_μB": 0.5, "moment's_size_in_each_method_μB": {"r²SCAN": 0.4, "PBEsol": 0.0, "RPBE": 0.0}, "atoms_near": "N 0.07 0.62 -1.84; N -0.45 -1.79 -0.77; N 0.60 -0.94 1.74; N 1.30 1.62 0.78; N 2.27 -0.66 -0.80; Si 1.54 0.49 2.08; Ta -1.58 -0.76 -2.15; N -2.19 1.66 0.50; Ta 2.10 1.36 -1.28; Ta -0.54 -2.64 1.20; Si -0.31 2.36 -2.02; Ta -1.11 -0.11 2.96; N -2.25 -1.48 1.88; Ta 1.85 -2.63 -0.66; N -3.14 -0.03 -1.26"}, "moving_most_across_the_top": "the guest", "at_the_end": {"neighbours": {"N": {"count": 5, "shortest_Å": 1.88, "mean_Å": 2.12}, "Ta": {"count": 8, "shortest_Å": 2.78, "mean_Å": 3.03}}, "charge_e": 1.76, "volume_Å³": 8.2, "moment_μB": 0.0}, "jump_Å": 3.15, "neighbours_left_behind": 8, "other_atoms_that_moved_over_1_Å": [], "band": [[0.0, 0.0], [0.0, 0.08], [0.0, 0.08], [0.3, 0.64], [1.3, 1.37], [2.1, 0.47], [2.2, 0.49], [2.3, 0.62], [2.4, 0.61], [2.7, 0.87], [3.1, 1.13]], "band's_warnings": ["neb_end_point"], "other_bands'_tops_eV": ["1.54", "1.82 (unfinished)", "1.88 (unfinished)", "1.89 (unfinished)", "2.72 (unfinished)"], "moved_with_spin": false, "rise_in_the_cell's_pressure_from_start_to_top_GPa": 0.63}, "notes_on_the_results": {"doubts": ["The host settled by 0.7 eV around this guest, so its cell is no longer quite the one that other guests met."]}}, {"cell": 2, "doubts": ["Some of these results are doubtful; see the notes after them."], "solution_energy_eV": {"r²SCAN": -1.39, "PBEsol": -1.69, "RPBE": -1.02}, "barrier_eV": {"r²SCAN": 0.81, "PBEsol": 1.08, "RPBE": 0.72}, "top_over_the_element_eV": {"r²SCAN": -0.58, "PBEsol": -0.6, "RPBE": -0.29}, "end_over_start_eV": {"r²SCAN": 0.34, "PBEsol": 0.37, "RPBE": 0.28}, "log10_of_the_hop's_rate_per_s": {"100 °C": {"r²SCAN": 1.9, "PBEsol": -1.7, "RPBE": 3.1, "spread": 4.8}, "400 °C": {"r²SCAN": 7.1, "PBEsol": 5.0, "RPBE": 7.7, "spread": 2.7}}, "host_settled_by_eV": {"r²SCAN": 0.51}, "in_r²SCAN": {"start's_distance_from_the_void_Å": 1.2, "at_the_start": {"neighbours": {"N": {"count": 6, "shortest_Å": 2.06, "mean_Å": 2.3}, "Si": {"count": 1, "shortest_Å": 2.74, "mean_Å": 2.74}, "Ta": {"count": 8, "shortest_Å": 2.88, "mean_Å": 3.15}}, "charge_e": 1.64, "volume_Å³": 9.9, "moment_μB": 0.0, "atoms_near": "N 1.79 0.46 -0.90; N 1.02 -1.39 1.12; N -0.66 0.95 1.78; N -0.34 1.34 -1.93; N -2.35 0.68 -0.16; Si -1.73 1.96 0.80; N -1.68 -2.13 0.36; Ta 2.72 -0.09 0.94; Ta 1.02 2.61 -0.97; Ta 0.57 -0.30 2.89; Ta -2.14 0.31 -2.20; Ta 1.13 -0.08 -2.90; Ta 0.77 2.61 1.74; Ta -0.37 -2.78 1.70; N -0.77 3.26 0.16; Si 2.95 -1.50 -1.37"}, "host_atoms_displaced_over_1_Å_at_the_start": {"Si": 1}, "rise_in_the_cell's_pressure_on_insertion_GPa": 0.29, "estimated_change_at_a_relaxed_volume_eV": {"solution_energy": 0.0, "barrier": -0.04}, "at_the_top": {"neighbours": {"N": {"count": 3, "shortest_Å": 1.98, "mean_Å": 2.2}, "Si": {"count": 2, "shortest_Å": 2.41, "mean_Å": 2.46}, "Ta": {"count": 7, "shortest_Å": 2.77, "mean_Å": 3.18}}, "charge_e": null, "moment_μB": 0.0, "cell's_moment_μB": 0.5, "atoms_near": "N 0.40 0.11 1.93; N 0.96 1.93 -0.37; Si 0.28 -1.26 -2.04; N -2.16 -0.79 0.83; Si 2.34 0.17 -0.90; Ta 0.30 1.41 -2.37; N 0.38 -2.51 1.17; Ta 1.97 1.42 1.44; Ta -0.96 -1.38 2.35; N -1.37 -1.90 -2.26; Ta 2.11 -2.48 -0.05; Ta -2.87 -1.81 -0.67; Ta 1.81 -1.45 2.59; Ta -2.75 1.72 -1.50; N -1.11 2.97 -1.67"}, "moving_most_across_the_top": "the guest", "at_the_end": {"neighbours": {"N": {"count": 4, "shortest_Å": 2.02, "mean_Å": 2.18}, "Si": {"count": 2, "shortest_Å": 2.42, "mean_Å": 2.59}, "Ta": {"count": 6, "shortest_Å": 2.67, "mean_Å": 3.09}}, "charge_e": null, "moment_μB": 0.0}, "jump_Å": 2.32, "neighbours_left_behind": 10, "other_atoms_that_moved_over_1_Å": [], "band": [[0.0, 0.0], [0.2, -0.02], [0.7, 0.44], [1.4, 0.71], [1.7, 0.79], [2.0, 0.66], [2.3, 0.32]], "band's_warnings": ["neb_end_point"], "other_bands'_tops_eV": ["0.79", "3.32 (unfinished)", "3.54 (unfinished)"], "moved_with_spin": false, "rise_in_the_cell's_pressure_from_start_to_top_GPa": 1.46}, "notes_on_the_results": {"doubts": ["The host settled by 0.5 eV around this guest, so its cell is no longer quite the one that other guests met."]}}, {"cell": 2, "doubts": ["Some of these results are doubtful; see the notes after them."], "solution_energy_eV": {"r²SCAN": -1.48, "PBEsol": -1.84, "RPBE": -1.14}, "barrier_eV": {"r²SCAN": 2.71, "PBEsol": 2.46, "RPBE": 2.22}, "top_over_the_element_eV": {"PBEsol": 0.62, "RPBE": 1.08}, "end_over_start_eV": {"r²SCAN": 2.27, "PBEsol": 2.03, "RPBE": 1.84}, "log10_of_the_hop's_rate_per_s": {"100 °C": {"r²SCAN": -23.7, "PBEsol": -20.3, "RPBE": -17.1, "spread": 6.6}, "400 °C": {"r²SCAN": -7.2, "PBEsol": -5.2, "RPBE": -3.5, "spread": 3.7}}, "host_settled_by_eV": {"r²SCAN": 1.19}, "in_r²SCAN": {"start's_distance_from_the_void_Å": 0.4, "at_the_start": {"neighbours": {"N": {"count": 6, "shortest_Å": 2.04, "mean_Å": 2.23}, "Si": {"count": 1, "shortest_Å": 2.89, "mean_Å": 2.89}, "Ta": {"count": 7, "shortest_Å": 2.69, "mean_Å": 3.09}}, "charge_e": null, "moment_μB": 0.0, "atoms_near": "N 1.08 -1.55 0.76; N -1.24 -1.61 -0.75; N 0.21 0.41 2.18; N 0.79 -0.60 -2.00; N 1.34 1.83 0.45; N -1.16 1.95 -0.79; Ta 2.24 0.27 1.46; Si -0.76 -1.18 -2.53; Ta -0.60 -2.82 0.77; Ta 2.18 -1.94 -0.94; Ta -3.00 -0.73 -0.41; Ta -1.81 0.19 2.56; N -1.78 -1.76 1.94; Ta 0.86 2.77 -1.29; N -2.11 0.01 -2.50; Si -1.66 1.64 -2.41; Si -2.47 2.27 0.31; Ta 0.16 2.67 2.13; Si 3.17 0.52 -1.22; N -1.87 2.21 1.92"}, "host_atoms_displaced_over_1_Å_at_the_start": {"N": 2}, "rise_in_the_cell's_pressure_on_insertion_GPa": 0.59, "estimated_change_at_a_relaxed_volume_eV": {"solution_energy": 0.01, "barrier": -0.03}, "at_the_top": {"neighbours": {"N": {"count": 4, "shortest_Å": 1.93, "mean_Å": 2.13}, "Si": {"count": 2, "shortest_Å": 2.44, "mean_Å": 2.77}, "Ta": {"count": 4, "shortest_Å": 2.65, "mean_Å": 2.81}}, "charge_e": null, "moment_μB": 0.0, "atoms_near": "N -0.44 -1.13 -1.50; N -0.10 -1.60 1.44; N 0.75 1.44 -1.48; N 0.08 1.78 1.36; Si 2.37 -0.30 0.49; Ta 0.75 0.23 2.53; Ta 0.70 -2.62 -0.19; Ta -0.55 2.63 -0.48; Si -2.14 -1.40 -1.76; Ta -0.39 0.38 -3.07; N -2.53 1.91 0.02; N -2.59 -1.88 -0.07; N -1.17 0.26 3.16; N 3.07 1.33 0.63; N -1.63 1.86 -2.41"}, "moving_most_across_the_top": "the guest", "at_the_end": {"neighbours": {"N": {"count": 4, "shortest_Å": 1.92, "mean_Å": 2.12}, "Si": {"count": 1, "shortest_Å": 2.33, "mean_Å": 2.33}, "Ta": {"count": 7, "shortest_Å": 2.73, "mean_Å": 3.04}}, "charge_e": null, "moment_μB": 0.0}, "jump_Å": 2.67, "neighbours_left_behind": 9, "other_atoms_that_moved_over_1_Å": ["Si 1.6"], "band": [[0.0, 0.0], [0.0, 1.09], [0.3, 1.3], [0.8, 2.06], [1.6, 2.82], [2.2, 2.66], [2.7, 2.42]], "other_bands'_tops_eV": ["3.08", "3.44 (unfinished)", "3.67 (unfinished)", "3.86 (unfinished)", "4.39 (unfinished)"], "moved_with_spin": false, "rise_in_the_cell's_pressure_from_start_to_top_GPa": 1.11}, "notes_on_the_results": {"doubts": ["The host settled by 1.2 eV around this guest, so its cell is no longer quite the one that other guests met."]}}, {"cell": 3, "solution_energy_eV": {"r²SCAN": -1.56, "PBEsol": -2.0, "RPBE": -1.44}, "barrier_eV": {"PBEsol": 2.66, "RPBE": 2.51}, "top_over_the_element_eV": {"PBEsol": 0.66, "RPBE": 1.07}, "end_over_start_eV": {"PBEsol": 2.44, "RPBE": 2.26}, "log10_of_the_hop's_rate_per_s": {"100 °C": {"r²SCAN": -24.8, "PBEsol": -23.1, "RPBE": -21.0, "spread": 3.8}, "400 °C": {"r²SCAN": -7.7, "PBEsol": -6.8, "RPBE": -5.7, "spread": 2.0}}, "in_r²SCAN": {"start's_distance_from_the_void_Å": 2.0, "at_the_start": {"neighbours": {"N": {"count": 5, "shortest_Å": 1.94, "mean_Å": 2.07}, "Ta": {"count": 7, "shortest_Å": 2.77, "mean_Å": 3.16}}, "charge_e": 1.91, "volume_Å³": 8.7, "moment_μB": 0.0, "atoms_near": "N 0.30 0.24 1.90; N -1.36 -1.13 -1.06; N 1.42 -1.42 -0.60; N -1.06 1.48 -1.08; N 1.66 1.26 -0.41; Ta 0.64 1.55 -2.20; Ta 0.13 -2.29 -1.78; N 0.37 -0.34 -2.91; Ta 2.12 1.57 1.60; Ta -2.78 1.64 0.16; Ta 3.14 -0.14 -0.82; Ta -0.60 1.59 2.99; Ta -1.71 -0.05 -3.02; N -1.74 2.56 1.64"}, "host_atoms_displaced_over_1_Å_at_the_start": {"N": 1, "Ta": 1}, "rise_in_the_cell's_pressure_on_insertion_GPa": 1.31, "estimated_change_at_a_relaxed_volume_eV": {"solution_energy": -0.05, "barrier": -0.03}, "at_the_top": {"neighbours": {"N": {"count": 3, "shortest_Å": 1.89, "mean_Å": 2.14}, "Si": {"count": 2, "shortest_Å": 2.57, "mean_Å": 2.61}, "Ta": {"count": 7, "shortest_Å": 2.77, "mean_Å": 3.25}}, "charge_e": 1.58, "volume_Å³": 10.4, "moment_μB": 0.4, "cell's_moment_μB": 0.5, "moment's_size_in_each_method_μB": {"r²SCAN": 0.4, "PBEsol": 0.0, "RPBE": 0.0}, "atoms_near": "N 1.74 0.53 0.51; N -0.28 2.23 -0.10; N -1.01 0.77 1.88; Si -0.50 -2.29 1.06; Si -2.33 -0.53 -1.14; Ta -1.37 1.66 -1.74; Ta 0.61 2.03 1.83; N 0.00 -1.08 -2.65; Ta -2.53 -0.40 1.30; N 0.74 -1.72 2.22; Ta 2.68 -0.64 1.98; N 0.22 1.60 -3.02; Ta -0.32 -0.40 3.49; N 1.58 0.76 3.14"}, "moving_most_across_the_top": "the guest", "at_the_end": {"neighbours": {"N": {"count": 4, "shortest_Å": 1.87, "mean_Å": 2.15}, "Si": {"count": 2, "shortest_Å": 2.51, "mean_Å": 2.61}, "Ta": {"count": 6, "shortest_Å": 2.62, "mean_Å": 3.04}}, "charge_e": 1.6, "volume_Å³": 9.9, "moment_μB": 0.0}, "jump_Å": 2.41, "neighbours_left_behind": 9, "other_atoms_that_moved_over_1_Å": [], "band": [[0.0, 0.0], [0.6, 0.56], [1.2, 0.71], [1.5, 1.24], [1.6, 2.1], [2.1, 2.91], [2.4, 2.74]], "other_bands'_tops_eV": ["2.91", "3.26 (unfinished)", "3.14 (unfinished)"], "moved_with_spin": false, "rise_in_the_cell's_pressure_from_start_to_top_GPa": 0.36}}, {"cell": 3, "solution_energy_eV": {"r²SCAN": -1.33, "PBEsol": -1.76, "RPBE": -1.23}, "barrier_eV": {"r²SCAN": 0.59, "PBEsol": 0.75, "RPBE": 0.62}, "top_over_the_element_eV": {"r²SCAN": -0.74, "PBEsol": -1.0, "RPBE": -0.62}, "end_over_start_eV": {"r²SCAN": -0.18, "PBEsol": -0.21, "RPBE": -0.01}, "log10_of_the_hop's_rate_per_s": {"100 °C": {"r²SCAN": 4.9, "PBEsol": 2.7, "RPBE": 4.6, "spread": 2.2}, "400 °C": {"r²SCAN": 8.7, "PBEsol": 7.5, "RPBE": 8.5, "spread": 1.2}}, "in_r²SCAN": {"start's_distance_from_the_void_Å": 2.9, "at_the_start": {"neighbours": {"N": {"count": 5, "shortest_Å": 1.86, "mean_Å": 2.1}, "Si": {"count": 3, "shortest_Å": 2.61, "mean_Å": 2.68}, "Ta": {"count": 5, "shortest_Å": 2.79, "mean_Å": 3.14}}, "charge_e": 1.79, "volume_Å³": 8.4, "moment_μB": 0.0, "atoms_near": "N 1.04 -0.12 -1.53; N 1.43 -0.43 1.43; N -0.96 0.94 1.72; N -1.01 -1.65 1.02; N -1.29 1.13 -1.37; Si -2.09 -0.41 1.52; Si 0.33 0.14 2.63; Si -0.93 -2.55 -0.47; Ta -1.00 -0.68 -2.51; Ta 0.77 1.82 -2.23; Ta -1.09 2.88 0.00; Ta 2.59 -1.67 0.51; N -3.10 -0.38 0.15; Si 1.58 3.07 -0.20"}, "host_atoms_displaced_over_1_Å_at_the_start": {}, "rise_in_the_cell's_pressure_on_insertion_GPa": 1.64, "estimated_change_at_a_relaxed_volume_eV": {"solution_energy": -0.07, "barrier": 0.01}, "at_the_top": {"neighbours": {"N": {"count": 4, "shortest_Å": 1.84, "mean_Å": 2.13}, "Si": {"count": 3, "shortest_Å": 2.57, "mean_Å": 2.75}, "Ta": {"count": 4, "shortest_Å": 2.79, "mean_Å": 3.0}}, "charge_e": 1.7, "volume_Å³": 9.2, "moment_μB": 0.0}, "moving_most_across_the_top": "the guest", "at_the_end": {"neighbours": {"N": {"count": 5, "shortest_Å": 1.98, "mean_Å": 2.19}, "Si": {"count": 3, "shortest_Å": 2.75, "mean_Å": 2.9}, "Ta": {"count": 5, "shortest_Å": 2.66, "mean_Å": 3.08}}, "charge_e": 1.6, "volume_Å³": 9.6, "moment_μB": 0.5, "cell's_moment_μB": 0.4, "moment's_size_in_each_method_μB": {"r²SCAN": 0.4, "PBEsol": 0.0, "RPBE": 0.0}}, "jump_Å": 2.43, "neighbours_left_behind": 8, "other_atoms_that_moved_over_1_Å": [], "band": [[0.0, 0.0], [0.4, 0.13], [0.7, 0.31], [0.8, 0.41], [1.0, 0.55], [1.4, 0.35], [1.7, 0.09], [2.0, 0.31], [2.3, 0.0], [2.4, -0.15]], "other_bands'_tops_eV": ["0.55", "2.35 (unfinished)", "2.40 (unfinished)"], "moved_with_spin": false, "rise_in_the_cell's_pressure_from_start_to_top_GPa": -0.16}}], "run_times": ["a search for paths on the learned potential PET-MAD-S 1.6 (113 atoms): 6,487 s on 16 vCPUs (AMD EPYC).", "r²SCAN relaxations and elastic bands in our DFT code, for a guest in a void, 14 runs (113 atoms): 29 to 153 s each on one H200.", "searches for saddles and their ends with a learned potential, and not DFT, 10 runs (113 atoms): 43 to 134 s each on one shared H100.", "r²SCAN relaxations and elastic bands in our DFT code, for a guest in a void, 9 runs (113 atoms): 25 to 89 s each on one H100.", "a search for paths on the learned potential PET-MAD-S 1.6, 4 runs (113 atoms): 1,193 to 2,707 s each on 4 vCPUs (AMD EPYC, AMD EPYC 9755).", "searches for lower electronic states, and single points in r²SCAN, PBEsol and RPBE, in our DFT code, 6 runs (112 to 113 atoms): 42 to 152 s each on one H100.", "searches for lower electronic states, and single points in r²SCAN, PBEsol and RPBE, in our DFT code, 6 runs (112 to 113 atoms): 35 to 122 s each on one H200.", "r²SCAN relaxation of an element's crystal in our DFT code (2 atoms): 12 s on 8 vCPUs (AMD EPYC).", "PBEsol relaxation of an element's crystal in our DFT code (2 atoms): 8 s on 8 vCPUs (AMD EPYC).", "RPBE relaxation of an element's crystal in our DFT code (2 atoms): 8 s on 8 vCPUs (AMD EPYC)."]}